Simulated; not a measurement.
{"formula": "La5InS4", "space_group": "I4/m", "property": "electric field gradients and quadrupole couplings", "method": {"name": "r²SCAN+rVV10", "program": "dft", "known_error": "In our tests on 74 crystals, 83 quadrupole couplings of various elements lay typically 10% from the measured ones, and within 25% four times in five, though small ones can be far off."}, "notes": ["The gradients are for atoms at rest. Vzz is the tensor's principal value of largest size. A coupling is the size of eQVzz/h, for the isotope's tabulated quadrupole moment Q (Stone, IAEA, INDC(NDS)-0833, 2021). A site's number counts its element's sites in the structure's order.", "Spin–orbit coupling is left out, which can move the gradients at and beside In. In our tests it moved some heavy elements' by next to nothing, and Bi's in Bi₂Se₃ by over half."], "caution": "Some of these results are doubtful; see the notes after them.", "structure": {"cell": {"a": 9.518, "c": 6.005}, "sites": [["La", "2a", 0, 0, 0], ["La", "8h", 0.1881, 0.3945, 0], ["In", "2b", 0, 0, 0.5], ["S", "8h", 0.1044, 0.6989, 0]], "relaxed_in": "r²SCAN+rVV10", "starting_structure": "a guess, made by putting other elements into a known structure and scaling its cell"}, "values": {"sites": {"La1": {"Vzz_1e21_V_per_m2": -4.95, "asymmetry": 0.0, "isotope": "139La", "quadrupole_coupling_size_MHz": 24.7, "highest_NQR_line_MHz": 5.28}, "La2": {"Vzz_1e21_V_per_m2": -6.39, "asymmetry": 0.25, "isotope": "139La", "quadrupole_coupling_size_MHz": 31.8, "highest_NQR_line_MHz": 6.78}, "In": {"Vzz_1e21_V_per_m2": 6.9, "asymmetry": 0.0, "Vzz_axis": "along c (towards a neighbouring La)", "isotope": "115In", "quadrupole_coupling_size_MHz": 129, "highest_NQR_line_MHz": 21.5}, "S": {"Vzz_1e21_V_per_m2": -0.67, "asymmetry": 0.17, "isotope": "33S", "quadrupole_coupling_size_MHz": 1.13, "highest_NQR_line_MHz": 0.568}}}, "ground_state": {"method": "r²SCAN+rVV10", "program": "dft", "energy_above_hull_meV_per_atom": 74, "magnetic_order": "none"}, "notes_on_the_results": {"notes": ["By Löwdin's projections, In's p orbital along the axis of Vzz holds 0.75 electrons, and the two across it 0.87 each on average. These counts move charge from anions to cations, so they compare only between sites with like neighbours, and to about 0.03 electron. In our tests an imbalance of under 0.2 electron followed the gradient poorly.", "At La1, La2 and S, a coarser mesh of k-points may change the gradient by up to a quarter, or by 0.04 × 10²¹ V/m² where it is small."]}, "run_times": {"this_property": ["r²SCAN+rVV10 single point with electric field gradients, 2 runs (10 atoms): 15 s (768 k-points) and 21 s (1,440 k-points) on 16 vCPUs (AMD EPYC).", "r²SCAN+rVV10 single point (10 atoms, 320 k-points): 14 s on 16 vCPUs (AMD EPYC).", "Together these used 13 vCPU-minutes."]}}